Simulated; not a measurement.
{"formula": "NaFeI4", "space_group": "I-4", "property": "magnetic ordering temperature, exchange couplings and magnons", "method": {"name": "r²SCAN+U+rVV10 (U = 2.5 eV on Fe) fit to collinear orders' energies, with a classical Monte Carlo", "program": "The DFT code and UppASD 6.0.2", "known_error": "On oxides and fluorides with a U it was mostly too low, and came within a quarter of the measured ordering temperature for 7 of 9 in our first test but only 1 of 11 in a second, where it gave 0.1 to 2 times the measured one, and it was far too high for a ferromagnetic iodide."}, "notes": ["The couplings are from the energies of collinear orders, with the relaxed crystal held. 10 runs were made, in cells of up to 24 atoms. The k-meshes have 12 to 24 points.", "The magnons are from linear spin-wave theory without anisotropy.", "The Curie–Weiss temperature is much rougher than an ordering temperature, and can have the wrong sign where couplings compete.", "A coupling's neighbours are the number of such pairs that an atom of its first site has, on average.", "With the same couplings, quantum spins S would have mean-field and Curie–Weiss temperatures (S + 1)/S times as large as these classical ones.", "With a U the couplings and magnons may still be too strong. Classical spins order too low, which can hide that in the temperature.", "The values leave out spin–orbit coupling.", "The remaining notes are on the crystal's structure and ground state.", "In our tests on five chlorides and bromides, the gap in r²SCAN with a U was up to 1.5 eV too narrow.", "With spin–orbit coupling a gap in r²SCAN+U+rVV10 is usually too narrow, so it needn't be nearer the real one than the gap without.", "r²SCAN+U+rVV10 can choose the wrong magnetic order, or give one to a crystal that really has none."], "caution": "Some of these results are doubtful; see the notes after them.", "values": {"neel_temperature_K": 9.1, "mean_field_temperature_K": 18, "curie_weiss_temperature_K": -47, "model_keeps_the_order": true, "magnon_bandwidth_meV": 3.4, "fastest_magnon_speed_km_per_s": 2.9, "slowest_magnon_speed_km_per_s": 0.56, "mean_spins_with_what_they_induce_μB": {"Fe": 5.0}, "chief_couplings": [{"pair": "Fe–Fe", "distance_Å": 6.67, "neighbours": 4, "spins": "parallel", "J_meV": -0.95}, {"pair": "Fe–Fe", "distance_Å": 7.42, "neighbours": 8, "spins": "opposed", "J_meV": -1.06}]}, "structure": {"cell": {"a": 6.667, "c": 11.467}, "sites": [["Na", "2a", 0, 0, 0], ["Fe", "2c", 0, 0.5, 0.25], ["I", "8g", 0.1955, 0.2414, 0.3706]], "relaxed_in": "r²SCAN+U+rVV10 (U = 2.5 eV on Fe)", "starting_structure": "a calculated one, made by putting other elements into a structure from the Materials Project or the Crystallography Open Database and relaxing it with the learned potential PET-OMat"}, "ground_state": {"method": "r²SCAN+U+rVV10", "program": "dft", "energy_above_hull_meV_per_atom": 102, "magnetic_order": "antiferromagnetic"}, "notes_on_the_results": {"notes": ["They are fitted to E = −Σ J e·e over pairs of unit vectors, so a positive J favours parallel spins. There are 2 couplings, out to 7.4 Å, which take in those of longer bonds. The fit misses the energies by 0.21 meV per spin, where those energies span 8.6 meV per spin. So large a misfit could hide weak couplings that matter, so the results are rough.", "All of one atom's couplings add up to: Fe +4.67 meV. In such a sum each counts as positive where it favours this order. In the model, parallel spins lie 8.5 meV per spin above this order, with the structure held.", "In the model this order is stable against every small turn, so no spiral, canting or other order lies lower.", "Couplings that oppose this order cancel 45% of those that favour it. The Monte Carlo's figure is sensitive to errors in that share.", "The remaining notes are on the crystal's structure and ground state.", "Another structure of this formula, one built by analogy with a form of NaFeBr₄, in space group Pnma, lies 36 meV per atom below the crystal."]}, "run_times": {"this_property": ["r²SCAN+U+rVV10 single point, 4 runs (12 atoms, 16 k-points, spin-polarised): 18 to 25 s each on 4 vCPUs (Intel Xeon), summing to 88 s.", "r²SCAN+U+rVV10 single point, 6 runs (spin-polarised): from 12 s to 30 s (both of those: 24 atoms, 12 k-points) on 16 vCPUs, summing to 2.0 min.", "UppASD, classical Heisenberg Monte Carlo temperature scan with the model's ground state and spin waves (2 spins and 12 couplings per cell, supercells of some thousands of spins): 17 s on 16 vCPUs (AMD EPYC).", "Together these used 43 vCPU-minutes."]}}